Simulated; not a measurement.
{"material": "Ga0.75Sc0.25N with In on 4.17% of the cation sites, stress-free", "series": ["Wurtzites with 2 In on cation sites, in a cell of 48 formula units, stress-free: the host changes", "Ga0.75Sc0.25N with 2 X on cation sites, in a cell of 48 formula units, stress-free: the element X changes", "Ga0.75Sc0.25N with n In on cation sites, in a cell of 48 formula units, stress-free: the number n changes"], "method": "Plane-wave PAW DFT in our DFT code, with static nuclei, in a neutral periodic cell of 48 formula units, Ga34Sc12In2N48. Structures were searched with the learned potential PET-MAD, which also proposed the steps, and relaxed on r²SCAN+rVV10's forces at the k-point (¼, ¼, ¼). Values in r²SCAN, PBEsol and LDA are each relaxed again in that functional, on its own lattice, and HSE06's are single points on the r²SCAN+rVV10 structures. Energies, gaps and charges are taken on four k-points that include Γ, after a search for lower electronic states, which also tries spin in the main method, and in the others if the gap is narrow. A gap is between the last filled and the first empty level there, a defect's included. The smooth cutoff is centred at 570 eV, or 510 eV in HSE06. The cell's size and c/a are free, and it keeps its hexagonal or cubic shape. The cations are in one fixed quasi-random arrangement. Coordinations are Hoppe's effective ones, with their weighted bond lengths. The layered structure is the wurtzite's own cell, relaxed with each column's mean buckling held at zero, so it needn't be a minimum. Rock salt and zinc blende have a quasi-random arrangement of their own. Two cells' levels are lined up by the mean electrostatic potential at their N atoms. There is no vibrational, surface or interface energy.", "known_errors": ["The checks against measurements give mean differences, for r²SCAN+rVV10 unless another method is named. Our marks were set beforehand. A value's is in brackets, and changes between compositions or stresses have to be within 50% of their size, with 80% going the right way.", "The lattice constant a, against AlScN and GaScN films: 0.8% off on 13 values (mark 1%); the changes are 31% off; 9 of 9 go the right way. This met our marks.", "The ratio c/a, against AlScN, AlBN, GaScN and ZnMgO films: 0.9% off on 20 values (mark 1.5%); the changes are 33% off; 12 of 12 go the right way. This met our marks.", "The HSE06 gap, against AlScN, AlBN, AlYN and ZnMgO films: 12% off on 13 values (mark 10%); the changes are 39% off; 7 of 8 go the right way. This missed our marks.", "The dopant's share past which rock salt is lower than wurtzite, against where it first appears in films: 33% off on 4 values (mark 25%). This missed our marks. It's 49% against 35 to 40% in AlScN, 37% against 58% in ZnMgO, and 19% against 30% in AlCrN.", "Other dopants weren't checked, nor the effects of vacancies or strain.", "VASP's r²SCAN+rVV10 differs by 1% on 7 energies (of 339 meV per formula unit on average).", "In undoped crystals, on 33 energies (of 350 meV per formula unit on average), the differences from the RPA are 3% for r²SCAN+rVV10, 5% for r²SCAN, 9% for PBEsol, 6% for LDA and 4% for HSE06.", "A doped cell's stress-free phases are searched twice, the second time harder. So a lower form may remain.", "Another quasi-random arrangement of the dopants changed 36 energies between phases by 5% on average, and 27 meV per formula unit at most."], "energy_over_the_wurtzite_phase_meV_per_formula_unit": {"layered hexagonal (held flat)": {"r²SCAN+rVV10": 266.1, "r²SCAN": 276.7, "PBEsol": 246.8, "LDA": 250.8, "HSE06": 275.0, "methods_agree_on_the_sign": "yes"}, "rock salt": {"r²SCAN+rVV10": 467.1, "r²SCAN": 523.6, "PBEsol": 443.9, "LDA": 440.9, "HSE06": 533.9, "methods_agree_on_the_sign": "yes"}, "zinc blende": {"r²SCAN+rVV10": 53.9, "r²SCAN": 53.5, "PBEsol": 48.1, "LDA": 48.5, "HSE06": 58.2, "methods_agree_on_the_sign": "yes"}}, "lowest_of_these": {"r²SCAN+rVV10": "wurtzite", "r²SCAN": "wurtzite", "PBEsol": "wurtzite", "LDA": "wurtzite", "HSE06": "wurtzite"}, "changes": {"from": "GaN with Sc on 25% of the cation sites, stress-free", "the layered hexagonal (held flat) phase's energy over the wurtzite phase's, in meV per formula unit": {"r²SCAN+rVV10": -2.1, "r²SCAN": -2.1, "PBEsol": -1.5, "LDA": -1.3, "HSE06": -1.1, "methods_agree_on_the_sign": "too close to tell"}, "the rock salt phase's energy over the wurtzite phase's, in meV per formula unit": {"r²SCAN+rVV10": -5.3, "r²SCAN": -5.2, "PBEsol": -2.9, "LDA": -2.7, "HSE06": -2.9, "methods_agree_on_the_sign": "yes"}, "the zinc blende phase's energy over the wurtzite phase's, in meV per formula unit": {"r²SCAN+rVV10": 2.0, "r²SCAN": 1.9, "PBEsol": 1.3, "LDA": 1.4, "HSE06": 1.6, "methods_agree_on_the_sign": "too close to tell"}, "the wurtzite phase's gap, in eV": {"r²SCAN+rVV10": -0.17, "r²SCAN": -0.17, "PBEsol": -0.15, "LDA": -0.16, "HSE06": -0.18, "methods_agree_on_the_sign": "yes"}, "the wurtzite phase's last filled and first empty levels, in eV": {"HSE06": [0.04, -0.14]}}, "phases": {"wurtzite": {"search": "PET-MAD relaxed 51 starts, of which 51 kept this phase, and r²SCAN+rVV10 refined 2.", "r²SCAN+rVV10": {"a_A": 3.281, "c_A": 5.217, "c_over_a": 1.59, "mean_u": 0.3834, "least_and_most_buckling_of_a_column_A": [0.47, 0.68], "volume_per_cation_site_A3": 24.31, "by_element": {"Ga": {"coordination": 4.0, "bond_A": 1.956, "bader_charge_e": 1.65}, "Sc": {"coordination": 4.0, "bond_A": 2.078, "bader_charge_e": 1.9}, "In": {"coordination": 4.0, "bond_A": 2.127, "bader_charge_e": 1.55}, "N": {"coordination": 3.9, "bond_A": 1.985, "bader_charge_e": -1.71}}}, "r²SCAN": {"a_A": 3.287, "c_A": 5.231}, "PBEsol": {"a_A": 3.282, "c_A": 5.221}, "LDA": {"a_A": 3.252, "c_A": 5.173}, "gap_eV": {"r²SCAN+rVV10": 2.66, "r²SCAN": 2.66, "PBEsol": 2.23, "LDA": 2.43, "HSE06": 3.48}}, "layered hexagonal (held flat)": {"r²SCAN+rVV10": {"a_A": 3.43, "c_A": 4.592, "c_over_a": 1.339, "mean_u": 0.5, "least_and_most_buckling_of_a_column_A": [0.0, 0.0], "volume_per_cation_site_A3": 23.4, "by_element": {"Ga": {"coordination": 3.9, "bond_A": 1.985, "bader_charge_e": 1.68}, "Sc": {"coordination": 4.6, "bond_A": 2.121, "bader_charge_e": 1.9}, "In": {"coordination": 4.6, "bond_A": 2.159, "bader_charge_e": 1.64}, "N": {"coordination": 4.0, "bond_A": 2.022, "bader_charge_e": -1.73}}}, "r²SCAN": {"a_A": 3.433, "c_A": 4.619}, "PBEsol": {"a_A": 3.433, "c_A": 4.591}, "LDA": {"a_A": 3.403, "c_A": 4.544}, "gap_eV": {"r²SCAN+rVV10": 1.93, "r²SCAN": 1.92, "PBEsol": 1.49, "LDA": 1.71, "HSE06": 2.7}, "last_filled_and_first_empty_levels'_shifts_from_the_wurtzite_phase_eV": {"HSE06": [0.76, -0.01]}}, "rock salt": {"search": "PET-MAD relaxed 51 starts, of which 51 kept this phase, and r²SCAN+rVV10 refined 2.", "r²SCAN+rVV10": {"a_A": 4.31, "volume_per_cation_site_A3": 20.01, "by_element": {"Ga": {"coordination": 5.9, "bond_A": 2.131, "bader_charge_e": 1.71}, "Sc": {"coordination": 6.0, "bond_A": 2.197, "bader_charge_e": 1.93}, "In": {"coordination": 5.9, "bond_A": 2.22, "bader_charge_e": 1.7}, "N": {"coordination": 5.9, "bond_A": 2.148, "bader_charge_e": -1.76}}}, "r²SCAN": {"a_A": 4.319}, "PBEsol": {"a_A": 4.312}, "LDA": {"a_A": 4.274}, "gap_eV": {"r²SCAN+rVV10": 1.86, "r²SCAN": 1.84, "PBEsol": 1.33, "LDA": 1.39, "HSE06": 2.6}, "last_filled_and_first_empty_levels'_shifts_from_the_wurtzite_phase_eV": {"HSE06": [0.55, -0.32]}}, "zinc blende": {"search": "PET-MAD relaxed 51 starts, of which 51 kept this phase, and r²SCAN+rVV10 refined 2.", "r²SCAN+rVV10": {"a_A": 4.603, "volume_per_cation_site_A3": 24.39, "by_element": {"Ga": {"coordination": 4.0, "bond_A": 1.96, "bader_charge_e": 1.63}, "Sc": {"coordination": 4.0, "bond_A": 2.071, "bader_charge_e": 1.88}, "In": {"coordination": 4.0, "bond_A": 2.127, "bader_charge_e": 1.51}, "N": {"coordination": 3.9, "bond_A": 1.987, "bader_charge_e": -1.69}}}, "r²SCAN": {"a_A": 4.613}, "PBEsol": {"a_A": 4.605}, "LDA": {"a_A": 4.563}, "gap_eV": {"r²SCAN+rVV10": 2.64, "r²SCAN": 2.64, "PBEsol": 2.21, "LDA": 2.41, "HSE06": 3.45}, "last_filled_and_first_empty_levels'_shifts_from_the_wurtzite_phase_eV": {"HSE06": [-0.15, -0.18]}}}, "r²SCAN+rVV10_structure_of_the_wurtzite_phase": {"cell_A": [[9.842, 0.0, 0.0], [0.0, 11.364, 0.0], [0.0, 0.0, 10.434]], "fractional_positions": {"Ga": "0.9990 0.0032 0.0001; 0.1633 0.2507 0.0008; 0.0004 0.1633 0.2510; 0.1650 0.4090 0.2491; 0.9955 0.0002 0.5012; 0.1566 0.2522 0.5013; 0.9971 0.1647 0.7512; 0.1637 0.4160 0.7523; 0.0004 0.4964 0.0001; 0.1611 0.9212 0.2543; 0.9981 0.4982 0.5041; 0.1606 0.7531 0.5091; 0.9950 0.6671 0.7497; 0.1623 0.9209 0.7485; 0.3321 0.1725 0.2591; 0.5016 0.4115 0.2546; 0.5078 0.2493 0.5010; 0.3331 0.4973 0.0055; 0.5007 0.7490 0.9970; 0.5051 0.9206 0.2541; 0.5079 0.7518 0.5035; 0.5016 0.9152 0.7474; 0.8349 0.2459 0.0039; 0.6668 0.1622 0.2558; 0.6720 0.9978 0.5030; 0.8339 0.2463 0.5001; 0.6721 0.1606 0.7482; 0.6645 0.5034 0.0031; 0.8347 0.7503 0.9964; 0.8346 0.9222 0.2522; 0.6723 0.5030 0.5008; 0.8330 0.7515 0.5054; 0.6715 0.6734 0.7521; 0.8388 0.9163 0.7490", "Sc": "0.1604 0.7518 0.9878; 0.3303 0.0017 0.0066; 0.5027 0.2534 0.0014; 0.3332 0.9972 0.4853; 0.3291 0.1656 0.7396; 0.5025 0.4177 0.7448; 0.3336 0.6720 0.2464; 0.3295 0.4964 0.4892; 0.3350 0.6663 0.7427; 0.6719 0.9954 0.9950; 0.8326 0.4107 0.2461; 0.6663 0.6723 0.2455", "In": "0.0015 0.6692 0.2521; 0.8344 0.4142 0.7525", "N": "0.9998 0.0021 0.1892; 0.1651 0.2456 0.1904; 0.9982 0.1635 0.4386; 0.1514 0.4114 0.4351; 0.9994 0.0023 0.6884; 0.1509 0.2548 0.6881; 0.9988 0.1684 0.9403; 0.1664 0.4159 0.9415; 0.0092 0.4927 0.1847; 0.1706 0.7655 0.1844; 0.9983 0.6652 0.4562; 0.1512 0.9122 0.4407; 0.0101 0.5060 0.6901; 0.1559 0.7561 0.6989; 0.9873 0.6568 0.9373; 0.1586 0.9264 0.9347; 0.3331 0.0048 0.2142; 0.5013 0.2463 0.2023; 0.3311 0.1802 0.4493; 0.5135 0.4132 0.4434; 0.3329 0.9894 0.6868; 0.5121 0.2428 0.6887; 0.3268 0.1726 0.9396; 0.5005 0.4262 0.9439; 0.3329 0.4892 0.1983; 0.4992 0.7635 0.1836; 0.3324 0.6782 0.4515; 0.5149 0.9124 0.4404; 0.3241 0.4927 0.6858; 0.5119 0.7542 0.6895; 0.3388 0.6605 0.9462; 0.4970 0.9098 0.9344; 0.6675 0.0015 0.1955; 0.8327 0.2357 0.1908; 0.6692 0.1626 0.4431; 0.8341 0.4145 0.4491; 0.6701 0.9961 0.6928; 0.8338 0.2369 0.6859; 0.6757 0.1685 0.9349; 0.8309 0.4137 0.9595; 0.6571 0.4978 0.1894; 0.8324 0.7644 0.1819; 0.6707 0.6674 0.4447; 0.8344 0.9157 0.4412; 0.6669 0.5150 0.6866; 0.8349 0.7531 0.6921; 0.6684 0.6682 0.9425; 0.8465 0.9116 0.9348"}}, "run_times": ["one phase's search with PET-MAD, and its r²SCAN+rVV10 relaxations in our DFT code, 6 runs (96 atoms): 96 to 311 s each on 8 vCPUs (AMD EPYC, Intel Xeon).", "one route's r²SCAN+rVV10 relaxations and elastic bands in our DFT code, with starts and steps from PET-MAD (96 atoms): 421 s on 8 vCPUs (AMD EPYC).", "r²SCAN+rVV10 single points in our DFT code, with a search for lower electronic states and Bader charges (96 atoms): 1,348 s on 8 vCPUs (AMD EPYC).", "the phases, bands and saddle relaxed again in r²SCAN, in our DFT code, with steps from PET-MAD (96 atoms): 776 s on 8 vCPUs (Intel Xeon).", "r²SCAN single points in our DFT code, with a search for lower electronic states (96 atoms): 612 s on 8 vCPUs (Intel Xeon).", "the phases, bands and saddle relaxed again in PBEsol, in our DFT code, with steps from PET-MAD (96 atoms): 379 s on 8 vCPUs (AMD EPYC).", "PBEsol single points in our DFT code, with a search for lower electronic states (96 atoms): 96 s on 8 vCPUs (AMD EPYC).", "the phases, bands and saddle relaxed again in LDA, in our DFT code, with steps from PET-MAD (96 atoms): 395 s on 8 vCPUs (AMD EPYC).", "LDA single points in our DFT code, with a search for lower electronic states (96 atoms): 118 s on 8 vCPUs (AMD EPYC 9755).", "HSE06 single points in our DFT code, with a search for lower electronic states (96 atoms): 1,608 s on 16 vCPUs (Intel Xeon)."]}